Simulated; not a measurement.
{"formula": "Ca5Mg2Ga", "space_group": "Pbam", "property": "plasma frequency and Fermi velocity", "method": {"name": "r²SCAN", "program": "The DFT code and BoltzTraP2 26.3.1", "known_error": "In our tests on 28 metals, its plasma frequencies missed the measured ones by 13% in the median and were mostly too high, most of all in the magnets Fe and FeSn, at 1.7 and 2.6 times the measured."}, "notes": ["BoltzTraP2 interpolated the bands from 1287 irreducible k-points. The sums over the Fermi surface are at 300 K, without spin–orbit coupling. The plasma frequency is Drude's, unscreened. All electrons are taken to have one mean free path λ, which isn't calculated. Correlations that make electrons heavier are left out."], "structure": {"cell": {"a": 7.062, "b": 13.528, "c": 5.39}, "sites": [["Ca", "2a", 0, 0, 0], ["Ca", "4g", 0.1113, 0.2801, 0], ["Ca", "4h", 0.1635, 0.5977, 0.5], ["Mg", "4h", 0.1416, 0.8603, 0.5], ["Ga", "2c", 0, 0.5, 0]], "relaxed_in": "r²SCAN", "starting_structure": "a calculated one from the Alexandria database"}, "values": {"plasma_frequency_eV": 2.76, "rms_fermi_velocity_1e5_m_per_s": 3.5, "resistivity_times_mean_free_path_1e-16_ohm_m2": 24.7, "lowest_plasma_frequency_eV": 2.59, "highest_plasma_frequency_eV": 2.89, "resistivity_times_mean_free_path_along_best_axis_1e-16_ohm_m2": 22.4, "resistivity_times_mean_free_path_along_worst_axis_1e-16_ohm_m2": 28.3}, "ground_state": {"method": "r²SCAN", "program": "dft", "energy_above_hull_meV_per_atom": 59, "magnetic_order": "none"}, "notes_on_the_results": {"notes": ["The plasma frequency is 2.89 eV along c, 2.79 along a and 2.59 along b, with a root mean square of 2.76. On their own k-mesh, these sums have 0.77 states per eV and atom at the Fermi level.", "The resistivity times λ is 22.4 × 10⁻¹⁶ Ω m² along c, 24.2 along a and 28.3 along b, with a harmonic mean of 24.7."]}, "run_times": {"this_property": ["r²SCAN single point with band energies, 9 runs (16 atoms, 80 k-points): from 11 s (bands at 40 k-points) to 52 s (bands at 1,287 k-points) on 16 vCPUs (AMD EPYC), summing to 4.9 min.", "BoltzTraP2, band interpolation and Boltzmann transport, 5 runs (16 atoms): from 2 s (11 bands, 40 irreducible k-points) to 9 s (12 bands, 1,287 irreducible k-points) on 4 vCPUs (Intel Xeon), summing to 18 s.", "Together these used 80 vCPU-minutes."]}}